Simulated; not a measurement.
{"formula": "AgMg2InSe4", "space_group": "I-42m", "property": "point defect", "of": {"defect": "Zn on In's site"}, "method": {"name": "r²SCAN+rVV10 supercell at one k-point, searched from several starting structures in PBEsol, corrected for its size, and set against HSE06's band edges", "program": "VASP 6.6.1, with our DFT code for the band edges and the permittivity, and pydefect 0.10.1 for the correction", "known_error": "Twenty-four acceptors' levels were 0.26 eV from measured ones on average, and mostly too deep; formation energies were 0.5 eV off for Schottky and Frenkel pairs, nearly all in halides, and a like calculation of neutral oxygen vacancies was 0.8 eV off."}, "notes": ["Charges from +1 to −1 were calculated, in a supercell of 48 atoms whose images lie 11.2 Å apart. There, at one mean-value k-point, away from Γ, VASP relaxed eight defect structures with PBEsol, and then, with r²SCAN+rVV10, the best at each charge that the defect held. A relaxation stops, often at its first step in the second functional, once it is predicted to gain under 4 meV more in the first or 8 meV in the second, and that gain is counted. One that runs out of steps may have up to 50 meV left. The size correction (after Kumagai and Oba) uses a static permittivity of 8.0 to 8.3 by axis.", "The remaining notes are on the crystal's structure and ground state.", "r²SCAN+rVV10 puts Cu's and Ag's filled d levels too high, so such a compound's gap is typically 0.6 to 1.1 eV too narrow, and can close."], "caution": "Some of these results are doubtful; see the notes after them.", "structure": {"cell": {"a": 6.051, "c": 11.708}, "sites": [["Ag", "2a", 0, 0, 0], ["Mg", "4d", 0, 0.5, 0.25], ["In", "2b", 0, 0, 0.5], ["Se", "8i", 0.2457, 0.2457, 0.371]], "relaxed_in": "r²SCAN+rVV10", "starting_structure": "a calculated one from the Alexandria database"}, "values": {"host_band_gap_eV": 2.21, "stable_charges": [0, -1], "transition_levels": [{"charges": "0/-1", "above_valence_band_eV": 0.26, "below_conduction_band_eV": 1.95, "kind": "probably a shallow acceptor"}], "formation_energy_with_fermi_level_at_valence_band_top_eV": {"+1": 1.78, "0": 1.41, "-1": 1.67}, "formation_energy_with_fermi_level_in_mid_gap_eV": 0.56, "growth_for_these_energies": {"favours_the_defect": "most", "chemical_potentials_from_elements_at_0_K_eV": {"Zn": -1.59, "In": -1.71}, "in_equilibrium_with": ["the phases into which the crystal would decompose, in its place", "solid MgSe from the Materials Project", "solid Ag₂Se from the Materials Project", "solid MgSe₂ from the Materials Project", "solid ZnSe from the Materials Project"]}, "unpaired_electrons": {"0": 1, "-1": 0}}, "ground_state": {"method": "r²SCAN+rVV10", "program": "our DFT code", "energy_above_hull_meV_per_atom": 17, "magnetic_order": "none"}, "notes_on_the_results": {"notes": ["Aligned by the mean electrostatic potential, HSE06's valence-band top lies 0.37 eV below r²SCAN+rVV10's, and its conduction-band bottom 0.17 eV above r²SCAN+rVV10's, whose gap is 1.67 eV with the supercell's settings. Unless it is said below, a deep level stays put while those edges move, so its depth changes by that edge's shift.", "No positive state was found to be stable in the gap (though the crossing (+1/0) lies only 0.37 eV inside the valence band). At a charge of 0 the hole has a wide orbital made of the band's own states, so that hole's energy is counted from the valence-band top, and moves with it from r²SCAN to HSE06.", "At a charge of −1, it has 4 Se at 2.44 Å, where In had 4 Se at 2.59 Å. At a charge of 0, with one unpaired electron and 43% of the atoms' spin on two Se and two Ag, it has 4 Se at 2.43 to 2.48 Å, where In had 4 Se at 2.59 Å.", "At a charge of +1 it or the atoms near it can rearrange, but the best such structure that was found misses being stable by 0.37 eV where it comes nearest: it has 4 Se at 2.34 to 2.56 Å, where In had 4 Se at 2.59 Å, and lies 0.5 Å off the site, and 2 Se atoms have moved 0.8 to 1.0 Å off their sites.", "These energies put the crystal 17 meV per atom above its competing phases of other formulas, which is within the functional's error, so it is taken as level with them, which narrows the chemical potentials' range or fixes them.", "The following capture's numbers are only for information, and aren't settled, since a carrier has a wide orbital, which so small a cell confines. At a charge of 0 the defect can capture an electron from the conduction-band bottom, which frees 1.95 eV. The atoms then move, by 1.5 amu^½ Å in mass-weighted distance, and give 0.11 eV to phonons, so the emission peaks at 1.85 eV. Of that relaxation, 0.08 eV is the correction for the cell's size, mostly for the ions' polarisation beyond it. The motion and its forces are only those within the cell. They relax too little within the cell for the phonons' energy to be told from noise, but by a classical estimate the band is 0.18 eV wide at half its height at 300 K. As it came, that energy is 25 meV, for a Huang–Rhys factor of 4.3, which is only for information. The two states' parabolas cross 7.9 eV up, which is the classical barrier to capture without light. Any error in HSE06's gap passes into these energies.", "These further numbers aren't settled. At a charge of 0 the search for a trapped hole found one that is bound by 0.57 eV, but only 24% of it lies on its leading atom. The distortion that traps the hole costs 0.22 eV, so that its light would peak at 1.42 eV.", "With the Fermi level less than 0.54 eV below the conduction-band bottom its energy is below zero, so it would form until it had pushed the Fermi level back.", "The level (0/−1) is probably shallow, since nearly all of its depth is the correction for the cell's size. Only the nearest neighbours are listed, so longer bonds may be left out."]}, "run_times": {"this_property": ["Our DFT code, r²SCAN single point, 2 runs (8 atoms): 8 s (75 k-points) and 13 s (200 k-points) on 4 vCPUs (AMD EPYC).", "Our DFT code, r²SCAN single point with band energies, 3 runs (8 atoms): from 8 s (75 k-points, bands at 3 k-points) to 15 s (75 k-points, bands at 49 k-points) on 4 vCPUs (AMD EPYC), summing to 34 s.", "Our DFT code, HSE06 single point (8 atoms, 75 k-points): 34 s on 16 vCPUs (AMD EPYC).", "Our DFT code, r²SCAN DFPT Γ-point phonons, permittivity and Born charges with their ground state (8 atoms, 75 k-points, further k-points of its own for the field's response): 42 s on 16 vCPUs (AMD EPYC).", "pydefect, finite-size charge corrections, 15 runs: 2 to 3 s each on 4 vCPUs (AMD EPYC), summing to 36 s.", "Its runs, timed or not, include those on the perfect crystal, and any on an element, but not those behind its hull of competing phases."]}}